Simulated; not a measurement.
{"formula": "CsK2CeI8", "space_group": "P2/m", "property": "magnetic ground state among collinear orders", "method": {"name": "r²SCAN+rVV10", "program": "dft", "known_error": "On compounds of Ce, Yb and the actinides in our tests, it told rightly whether a magnet has a net moment or is an antiferromagnet in 29 of 41, and gave moments to 30 of 43 that have no magnetic order. Its competing phases and elements may have used any of our builds. Put on one zero, their energies agreed within 0.13 meV per atom in nine of ten, but about one magnetic run in fifty ended in another state."}, "notes": ["The moments are spins alone, and a site's is that within a sphere whose radius is about 0.4 of its atom's shortest bond.", "The values with spin–orbit coupling rest on a further run, with no atom moved and the spins started along c. All the others leave it out.", "The polarisation is averaged over about 0.1 eV.", "r²SCAN leaves the 4f electron of trivalent Ce at the Fermi level, which can make an insulator a metal. A partly filled 4f shell has several states in r²SCAN, and a calculation can end in one that is up to 0.1 eV per atom above the lowest.", "Without a U, r²SCAN+rVV10 can turn an insulating oxide or halide with moments into a metal.", "r²SCAN+rVV10 can give a metal moments that are too large, or that the real one lacks, and can choose the wrong order.", "The moment on Ce is the spin alone, without the orbital moment, which opposes the spin and is usually larger."], "caution": "Some of these results are doubtful; see the notes after them.", "structure": {"cell": {"a": 6.447, "b": 8.164, "c": 10.2, "beta": 108.08}, "sites": [["Cs", "1a", 0, 0, 0], ["K", "2n", 0.346, 0.5, 0.6751], ["Ce", "1g", 0.5, 0, 0.5], ["I", "2m", 0.3886, 0, 0.7697], ["I", "2n", 0.248, 0.5, 0.999], ["I", "4o", 0.1755, 0.2631, 0.3623]], "relaxed_in": "r²SCAN+rVV10", "starting_structure": "a calculated one from the Alexandria database"}, "values": {"magnetic_order": "ferromagnetic", "kind_of_order_is_decided_in_this_method": false, "net_moment_μB_per_formula_unit": 0.28, "magnetisation_T": 0.006, "site_moments_μB": {"Ce": 0.38}, "spin_polarisation_at_fermi_level_percent": 88, "with_spin_orbit": {"sizes_of_spin_moments_μB": {"Ce": 0.33}, "net_spin_moment_μB_per_formula_unit": 0.24}, "without_it_on_the_same_k_points": {"sizes_of_spin_moments_μB": {"Ce": 0.35}, "net_spin_moment_μB_per_formula_unit": 0.25}, "list_of_orders": [{"order": "spins opposed in none of the Ce–Ce pairs at 6.52 Å, all at 8.10 Å and all at 10.17 Å", "energy_meV_per_magnetic_atom": -0.3}, {"order": "spins opposed in all of the Ce–Ce pairs at 6.52 Å, all at 8.10 Å and all at 10.17 Å", "energy_meV_per_magnetic_atom": -0.3}, {"order": "spins opposed in all of the Ce–Ce pairs at 6.52 Å, all at 8.10 Å and none at 10.17 Å", "energy_meV_per_magnetic_atom": -0.2}, {"order": "spins opposed in none of the Ce–Ce pairs at 6.52 Å, all at 8.10 Å and none at 10.17 Å", "energy_meV_per_magnetic_atom": -0.2}, {"order": "parallel spins (0.3 μB on Ce)", "energy_meV_per_magnetic_atom": 0}]}, "ground_state": {"method": "r²SCAN+rVV10", "program": "dft", "energy_above_hull_meV_per_atom": 38}, "notes_on_the_results": {"notes": ["By their coarse meshes of k-points, the list's energies can be several meV off.", "The crystal's relaxation began in space group P-1 with 12 atoms in the primitive cell, and ended within 0.03 Å of the higher symmetry of space group P2/m.", "The magnetic order is undecided, since the lowest states are too close to rank with confidence. The values are for one of them.", "No state is clearly lower than this one, of those found from 13 collinear starts. The list's distances and energies, per Ce, are from rougher runs with fewer k-points, on the structure relaxed from parallel spins. With the two compared states relaxed and with the full k-points, the lowest of them lies 0.2 meV per Ce below this state, which is too little to count. The list leaves out further states, from 0.0 up."]}}